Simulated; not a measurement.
{"material": "amorphous Lu₂O₃ on InP", "family": "amorphous insulators on silicon, germanium and other cubic channels", "design": {"channel": "InP", "host": "Lu", "guest": null, "share": 0.5, "nitrogen": 0}, "what": "one periodic stack of amorphous Lu₂O₃ and InP(001), with two interfaces", "formula": "In48Lu56O96P40", "method": "A stack is periodic, with two abrupt interfaces on InP(001), and has no native oxide, interlayer, hydrogen or fixed charge. Both of the channel's faces end in In. The insulator has just enough extra anions to take the electrons of the faces' cut bonds. The insulator was melted and quenched between the faces by the learned potential PET-MAD, with every mass set to 25 u, under restraints that keep the channel whole, its back bonds free of anions, the anions apart and the film unpolarised. Then r²SCAN relaxed it for up to about eight steps at one k-point, with the channel's inner planes held, and lined up the two sides by the potentials at their atoms. The insulator's edges are medians over 6 cells of the glass alone, which PET-MAD quenched and r²SCAN relaxed. They are from PBE0 with 1/ε∞ of exact exchange, in one snapshot of PET-MAD's zero-point and 300 K vibrations. The channel's edges are HSE06's at r²SCAN's lattice, with the valence edge raised as spin–orbit coupling raises r²SCAN's. The code is our DFT code, but for the channel's lattice and spin–orbit shift and the glass's ε∞, which are VASP's.", "check_against_measurements": {"summary": "This method failed its check, against internal photoemission from one group on 12 channels and photoemission from seven groups on silicon. Between channels, a change in the insulator's conduction edge over the channel's valence edge was 0.68 eV off (root mean square), where 0.5 was allowed and predicting no change gives 0.70. A change of insulator was 0.69 eV off for electrons, against 0.64, and 0.87 for holes, against 0.92. Without silica, both were about twice as far off as predicting no change. Against internal photoemission, the conduction edges of insulators other than silica lay 0.5 eV too low on silicon, on average, and 0.5 eV too high on germanium. Barriers for holes were 0.7 eV too high on average, and Al₂O₃'s and HfO₂'s on silicon 0.9 to 2.3 eV too high. Nine of the alloy channels weren't compared, SiGe among them. The channel's gap, which the barrier for electrons subtracts, is unchecked, as are the density, the permittivity and the bonds.", "properties": {}}, "caveats": ["The potential feels no long-range field, and it sets where the ions near the interface end up, and so the interface's dipole. Melting eight pairs again in r²SCAN moved their mean barriers by up to 0.7 eV, and the standard errors leave that out.", "A stack has a gap if r²SCAN gives it over 0.3 eV at its one k-point. The others are averaged in, and the mean is unsound if they are the majority.", "By our own rule, a cell is partly crystallised if its cations' strongest Bragg peak is over half a perfect crystal's. Glassy ones have 0.15 to 0.4 of it, and some lie between.", "The hybrid's gaps of these glasses can miss those of real films by about 2 eV either way. Silica's is 9.9 eV against a measured 8.9 (Afanas'ev and Stesmans, 2000)."], "this_stack": {"electron_barrier_ev": 2.063, "hole_barrier_ev": 2.102, "r2scan_gap_at_one_k_point_ev": 1.723}, "mean_of_all_stacks": {"electron_barrier_ev": 2.25, "hole_barrier_ev": 1.915, "percent_with_a_gap": 100.0}, "partly_crystallised": false, "strongest_bragg_peak_of_the_cations": 0.478, "mean_atom_of_the_channel_faces": {"bonds_to_insulator_anions": 2.438, "bonds_to_insulator_cations": 0.062, "bonds_along_the_face": 0.0, "share_with_under_four_bonds": 0.0}, "largest_force_left_ev_angstrom": 0.023, "quench_ps": 13.8, "structure_from_learned_potential": {"lattice_angstrom": [[11.81, 0.0, 0.0], [0.0, 11.81, 0.0], [0.0, 0.0, 31.403]], "sites_fractional": [["In", 0.9997, 0.0254, 0.4622], ["In", 0.2384, 0.2444, 0.4813], ["In", 0.0233, 0.513, 0.4671], ["In", 0.2364, 0.7492, 0.4737], ["In", 0.5292, 0.0274, 0.4686], ["In", 0.7478, 0.2701, 0.4686], ["In", 0.5376, 0.5181, 0.475], ["In", 0.7627, 0.7406, 0.4736], ["P", 0.1357, 0.372, 0.425], ["P", 0.3756, 0.1345, 0.4287], ["P", 0.1216, 0.8783, 0.4228], ["P", 0.3829, 0.6343, 0.4295], ["P", 0.6231, 0.3857, 0.4182], ["P", 0.868, 0.1398, 0.4185], ["P", 0.6404, 0.8769, 0.4269], ["P", 0.8824, 0.6235, 0.4222], ["In", 0.0055, 0.256, 0.3748], ["In", 0.2533, 0.0035, 0.378], ["In", 0.0032, 0.7541, 0.3747], ["In", 0.2601, 0.5073, 0.3782], ["In", 0.498, 0.2524, 0.3762], ["In", 0.7531, 0.0014, 0.3748], ["In", 0.5035, 0.7545, 0.3782], ["In", 0.7538, 0.5032, 0.3739], ["P", 0.125, 0.125, 0.3291], ["P", 0.375, 0.375, 0.3291], ["P", 0.125, 0.625, 0.3291], ["P", 0.375, 0.875, 0.3291], ["P", 0.625, 0.125, 0.3291], ["P", 0.875, 0.375, 0.3291], ["P", 0.625, 0.625, 0.3291], ["P", 0.875, 0.875, 0.3291], ["In", 0.0, 0.0, 0.2821], ["In", 0.25, 0.25, 0.2821], ["In", 0.0, 0.5, 0.2821], ["In", 0.25, 0.75, 0.2821], ["In", 0.5, 0.0, 0.2821], ["In", 0.75, 0.25, 0.2821], ["In", 0.5, 0.5, 0.2821], ["In", 0.75, 0.75, 0.2821], ["P", 0.125, 0.375, 0.235], ["P", 0.375, 0.125, 0.235], ["P", 0.125, 0.875, 0.235], ["P", 0.375, 0.625, 0.235], ["P", 0.625, 0.375, 0.235], ["P", 0.875, 0.125, 0.235], ["P", 0.625, 0.875, 0.235], ["P", 0.875, 0.625, 0.235], ["In", 0.0, 0.25, 0.188], ["In", 0.25, 0.0, 0.188], ["In", 0.0, 0.75, 0.188], ["In", 0.25, 0.5, 0.188], ["In", 0.5, 0.25, 0.188], ["In", 0.75, 0.0, 0.188], ["In", 0.5, 0.75, 0.188], ["In", 0.75, 0.5, 0.188], ["P", 0.125, 0.125, 0.141], ["P", 0.375, 0.375, 0.141], ["P", 0.125, 0.625, 0.141], ["P", 0.375, 0.875, 0.141], ["P", 0.625, 0.125, 0.141], ["P", 0.875, 0.375, 0.141], ["P", 0.625, 0.625, 0.141], ["P", 0.875, 0.875, 0.141], ["In", 0.9934, 0.0059, 0.092], ["In", 0.2493, 0.2514, 0.0937], ["In", 0.0073, 0.4972, 0.0926], ["In", 0.2487, 0.7464, 0.0944], ["In", 0.5043, 0.9971, 0.0964], ["In", 0.7562, 0.2422, 0.0929], ["In", 0.4946, 0.5062, 0.0947], ["In", 0.7562, 0.7416, 0.0953], ["P", 0.1262, 0.3697, 0.0431], ["P", 0.3833, 0.1243, 0.0504], ["P", 0.1191, 0.8729, 0.0485], ["P", 0.355, 0.6071, 0.046], ["P", 0.6303, 0.3801, 0.0518], ["P", 0.8736, 0.1249, 0.0366], ["P", 0.6244, 0.8637, 0.051], ["P", 0.8837, 0.6255, 0.0443], ["In", 0.0238, 0.2624, 0.9813], ["In", 0.2506, 0.0012, 0.0078], ["In", 0.9967, 0.7597, 0.9961], ["In", 0.2609, 0.4504, 0.9852], ["In", 0.5108, 0.2518, 0.0074], ["In", 0.7606, 0.9618, 0.0002], ["In", 0.4658, 0.7612, 0.0126], ["In", 0.7746, 0.4732, 0.0045], ["O", 0.5568, 0.2565, 0.8361], ["Lu", 0.8868, 0.0971, 0.8426], ["O", 0.6423, 0.4478, 0.5931], ["Lu", 0.2673, 0.7519, 0.9277], ["O", 0.6206, 0.6915, 0.614], ["O", 0.0019, 0.6905, 0.8144], ["O", 0.1908, 0.4167, 0.8376], ["O", 0.797, 0.1703, 0.664], ["O", 0.2674, 0.0251, 0.5898], ["Lu", 0.9995, 0.2981, 0.5466], ["O", 0.9823, 0.0512, 0.7874], ["Lu", 0.4517, 0.0328, 0.5767], ["O", 0.697, 0.9035, 0.5515], ["O", 0.305, 0.4261, 0.7055], ["Lu", 0.7241, 0.3145, 0.6325], ["Lu", 0.2254, 0.4595, 0.7685], ["O", 0.8435, 0.9833, 0.7141], ["Lu", 0.0066, 0.8744, 0.8073], ["O", 0.9661, 0.9397, 0.8705], ["Lu", 0.0263, 0.6396, 0.5581], ["Lu", 0.7819, 0.1997, 0.9348], ["Lu", 0.537, 0.3035, 0.9005], ["O", 0.4386, 0.2014, 0.7414], ["O", 0.8454, 0.8192, 0.6403], ["O", 0.9367, 0.2726, 0.8329], ["O", 0.3861, 0.3252, 0.9701], ["O", 0.8389, 0.6277, 0.7479], ["O", 0.6153, 0.666, 0.7894], ["O", 0.9506, 0.4755, 0.5283], ["O", 0.3971, 0.0755, 0.9132], ["O", 0.1416, 0.6125, 0.5023], ["Lu", 0.5594, 0.3062, 0.5458], ["Lu", 0.7676, 0.6636, 0.6527], ["O", 0.8609, 0.704, 0.5291], ["O", 0.6373, 0.775, 0.8778], ["O", 0.638, 0.0707, 0.726], ["O", 0.4192, 0.6708, 0.6712], ["O", 0.6384, 0.644, 0.5092], ["Lu", 0.5473, 0.78, 0.5495], ["O", 0.2977, 0.5649, 0.9389], ["Lu", 0.2691, 0.7782, 0.5805], ["O", 0.1861, 0.9179, 0.9153], ["O", 0.1818, 0.6074, 0.5936], ["O", 0.21, 0.6677, 0.8702], ["Lu", 0.75, 0.4785, 0.7337], ["O", 0.1932, 0.1691, 0.8689], ["O", 0.4404, 0.4277, 0.5174], ["O", 0.4696, 0.7335, 0.9468], ["O", 0.3922, 0.8546, 0.8746], ["O", 0.6626, 0.9147, 0.9488], ["Lu", 0.0326, 0.0101, 0.7241], ["Lu", 0.2669, 0.7276, 0.81], ["O", 0.8644, 0.3565, 0.9665], ["Lu", 0.0091, 0.2935, 0.7687], ["O", 0.5861, 0.5347, 0.7015], ["O", 0.3618, 0.3215, 0.8835], ["O", 0.4298, 0.854, 0.5966], ["O", 0.4157, 0.6309, 0.8357], ["Lu", 0.0362, 0.0025, 0.9297], ["Lu", 0.2809, 0.2092, 0.93], ["Lu", 0.5568, 0.1185, 0.7906], ["Lu", 0.2247, 0.2482, 0.7013], ["O", 0.2101, 0.8571, 0.5245], ["Lu", 0.5232, 0.5377, 0.6342], ["O", 0.9686, 0.1766, 0.9202], ["O", 0.1939, 0.2727, 0.7689], ["O", 0.6669, 0.1996, 0.5846], ["Lu", 0.5052, 0.8396, 0.6555], ["Lu", 0.7131, 0.9043, 0.7536], ["O", 0.866, 0.2173, 0.5161], ["O", 0.0897, 0.7092, 0.9455], ["O", 0.8913, 0.5889, 0.6057], ["Lu", 0.514, 0.6854, 0.7321], ["Lu", 0.7887, 0.8719, 0.8981], ["Lu", 0.3221, 0.5047, 0.8763], ["Lu", 0.5866, 0.6363, 0.9164], ["Lu", 0.0709, 0.3227, 0.8775], ["O", 0.9047, 0.8932, 0.9627], ["O", 0.0644, 0.6158, 0.6743], ["O", 0.6936, 0.4048, 0.5101], ["O", 0.5239, 0.485, 0.8875], ["Lu", 0.9774, 0.1654, 0.6391], ["O", 0.1235, 0.1157, 0.4978], ["O", 0.9957, 0.1903, 0.7112], ["Lu", 0.2769, 0.9984, 0.864], ["Lu", 0.7679, 0.5321, 0.5488], ["O", 0.0332, 0.826, 0.7307], ["O", 0.2086, 0.6342, 0.7585], ["O", 0.7116, 0.5546, 0.9512], ["Lu", 0.0316, 0.6473, 0.8835], ["Lu", 0.0415, 0.8027, 0.6558], ["O", 0.9372, 0.9677, 0.521], ["O", 0.4024, 0.7958, 0.7703], ["Lu", 0.7582, 0.9915, 0.652], ["O", 0.6381, 0.7942, 0.7033], ["O", 0.3978, 0.4217, 0.7915], ["Lu", 0.5481, 0.5061, 0.8191], ["O", 0.3879, 0.672, 0.5457], ["Lu", 0.5059, 0.1288, 0.682], ["O", 0.6218, 0.3951, 0.7712], ["Lu", 0.0256, 0.64, 0.7446], ["Lu", 0.303, 0.5088, 0.5507], ["Lu", 0.2497, 0.2279, 0.5954], ["O", 0.2098, 0.0549, 0.7209], ["O", 0.5773, 0.0044, 0.6345], ["O", 0.1515, 0.1116, 0.9711], ["O", 0.6102, 0.2106, 0.9557], ["O", 0.5742, 0.3011, 0.6735], ["Lu", 0.3197, 0.2563, 0.8211], ["O", 0.1508, 0.3424, 0.9412], ["Lu", 0.2529, 0.9862, 0.6577], ["Lu", 0.7634, 0.0881, 0.5457], ["O", 0.0645, 0.9933, 0.6552], ["Lu", 0.5179, 0.7964, 0.828], ["O", 0.1247, 0.3113, 0.6479], ["O", 0.8105, 0.4708, 0.6709], ["O", 0.8642, 0.0338, 0.6005], ["O", 0.2236, 0.8027, 0.6487], ["Lu", 0.4881, 0.9241, 0.9285], ["O", 0.3753, 0.0785, 0.811], ["O", 0.8312, 0.3279, 0.7556], ["O", 0.0481, 0.4544, 0.7449], ["O", 0.2007, 0.8995, 0.8074], ["O", 0.8166, 0.853, 0.8069], ["O", 0.0795, 0.1609, 0.5823], ["O", 0.9114, 0.3254, 0.6068], ["O", 0.7408, 0.5024, 0.8367], ["O", 0.3642, 0.8885, 0.9804], ["Lu", 0.2556, 0.5857, 0.66], ["O", 0.7459, 0.1379, 0.7994], ["O", 0.1963, 0.3403, 0.5388], ["O", 0.4095, 0.9541, 0.6948], ["O", 0.5782, 0.9413, 0.7964], ["Lu", 0.4813, 0.3741, 0.7276], ["O", 0.7324, 0.3193, 0.8899], ["O", 0.4116, 0.2054, 0.5629], ["Lu", 0.3312, 0.9676, 0.7596], ["Lu", 0.9801, 0.4596, 0.649], ["O", 0.4774, 0.9382, 0.521], ["O", 0.9873, 0.4791, 0.8909], ["Lu", 0.8029, 0.6722, 0.8158], ["O", 0.773, 0.0557, 0.8931], ["O", 0.3312, 0.1654, 0.6546], ["Lu", 0.865, 0.8565, 0.5693], ["Lu", 0.7389, 0.3158, 0.8191], ["O", 0.6263, 0.157, 0.4995], ["O", 0.0453, 0.8127, 0.5848], ["Lu", 0.8142, 0.4832, 0.9008], ["Lu", 0.8019, 0.158, 0.7313], ["O", 0.8512, 0.6831, 0.8858], ["Lu", 0.1087, 0.9945, 0.5521], ["O", 0.3627, 0.4802, 0.6145]]}, "structure_after_r2scan": {"lattice_angstrom": [[11.81, 0.0, 0.0], [0.0, 11.81, 0.0], [0.0, 0.0, 31.403]], "sites_fractional": [["In", 0.0006, 0.0175, 0.4602], ["In", 0.2307, 0.2458, 0.4819], ["In", 0.0128, 0.52, 0.4659], ["In", 0.2447, 0.7396, 0.4777], ["In", 0.5227, 0.0282, 0.4684], ["In", 0.745, 0.2701, 0.4683], ["In", 0.5346, 0.5121, 0.4735], ["In", 0.7484, 0.765, 0.4798], ["P", 0.1295, 0.3749, 0.4257], ["P", 0.3691, 0.1362, 0.4288], ["P", 0.1252, 0.8697, 0.4235], ["P", 0.3828, 0.6302, 0.4283], ["P", 0.623, 0.3835, 0.4165], ["P", 0.8671, 0.1378, 0.4191], ["P", 0.632, 0.881, 0.4249], ["P", 0.8691, 0.6353, 0.4243], ["In", 0.0045, 0.2551, 0.3755], ["In", 0.2504, 0.0002, 0.3787], ["In", 0.0001, 0.7513, 0.3759], ["In", 0.2577, 0.5054, 0.3787], ["In", 0.4956, 0.2495, 0.3764], ["In", 0.7521, 0.0012, 0.3747], ["In", 0.5016, 0.7528, 0.3779], ["In", 0.7562, 0.5063, 0.3748], ["P", 0.125, 0.125, 0.3291], ["P", 0.375, 0.375, 0.3291], ["P", 0.125, 0.625, 0.3291], ["P", 0.375, 0.875, 0.3291], ["P", 0.625, 0.125, 0.3291], ["P", 0.875, 0.375, 0.3291], ["P", 0.625, 0.625, 0.3291], ["P", 0.875, 0.875, 0.3291], ["In", 0.0, 0.0, 0.2821], ["In", 0.25, 0.25, 0.2821], ["In", 0.0, 0.5, 0.2821], ["In", 0.25, 0.75, 0.2821], ["In", 0.5, 0.0, 0.2821], ["In", 0.75, 0.25, 0.2821], ["In", 0.5, 0.5, 0.2821], ["In", 0.75, 0.75, 0.2821], ["P", 0.125, 0.375, 0.235], ["P", 0.375, 0.125, 0.235], ["P", 0.125, 0.875, 0.235], ["P", 0.375, 0.625, 0.235], ["P", 0.625, 0.375, 0.235], ["P", 0.875, 0.125, 0.235], ["P", 0.625, 0.875, 0.235], ["P", 0.875, 0.625, 0.235], ["In", 0.0, 0.25, 0.188], ["In", 0.25, 0.0, 0.188], ["In", 0.0, 0.75, 0.188], ["In", 0.25, 0.5, 0.188], ["In", 0.5, 0.25, 0.188], ["In", 0.75, 0.0, 0.188], ["In", 0.5, 0.75, 0.188], ["In", 0.75, 0.5, 0.188], ["P", 0.125, 0.125, 0.141], ["P", 0.375, 0.375, 0.141], ["P", 0.125, 0.625, 0.141], ["P", 0.375, 0.875, 0.141], ["P", 0.625, 0.125, 0.141], ["P", 0.875, 0.375, 0.141], ["P", 0.625, 0.625, 0.141], ["P", 0.875, 0.875, 0.141], ["In", 0.9934, 0.0048, 0.0915], ["In", 0.2487, 0.2518, 0.0937], ["In", 0.0075, 0.4965, 0.0928], ["In", 0.25, 0.745, 0.0943], ["In", 0.5055, 0.9957, 0.0965], ["In", 0.7575, 0.2404, 0.0921], ["In", 0.4954, 0.5053, 0.0948], ["In", 0.7561, 0.7416, 0.0951], ["P", 0.1235, 0.3675, 0.043], ["P", 0.3815, 0.1218, 0.0512], ["P", 0.1178, 0.869, 0.0484], ["P", 0.3539, 0.6035, 0.0461], ["P", 0.6292, 0.3779, 0.0515], ["P", 0.873, 0.121, 0.0348], ["P", 0.6234, 0.8622, 0.0501], ["P", 0.883, 0.6234, 0.0443], ["In", 0.0216, 0.2584, 0.9811], ["In", 0.2482, 0.9992, 0.0087], ["In", 0.9969, 0.7545, 0.9955], ["In", 0.2575, 0.4469, 0.9851], ["In", 0.5087, 0.2483, 0.0077], ["In", 0.7599, 0.9538, 0.998], ["In", 0.4652, 0.757, 0.0125], ["In", 0.7739, 0.471, 0.0046], ["O", 0.5526, 0.2517, 0.8356], ["Lu", 0.8842, 0.0944, 0.8428], ["O", 0.6408, 0.4486, 0.5938], ["Lu", 0.2695, 0.7494, 0.9293], ["O", 0.6073, 0.6911, 0.6122], ["O", 0.0469, 0.6926, 0.8131], ["O", 0.1887, 0.4153, 0.836], ["O", 0.7927, 0.1628, 0.6622], ["O", 0.2559, 0.0166, 0.5896], ["Lu", 0.992, 0.3022, 0.5496], ["O", 0.9858, 0.0465, 0.789], ["Lu", 0.4402, 0.0285, 0.5777], ["O", 0.7004, 0.8749, 0.5369], ["O", 0.3121, 0.4136, 0.7049], ["Lu", 0.7277, 0.315, 0.6316], ["Lu", 0.2285, 0.451, 0.7655], ["O", 0.8402, 0.9801, 0.7151], ["Lu", 0.0067, 0.8709, 0.8104], ["O", 0.9644, 0.9368, 0.8716], ["Lu", 0.0172, 0.6294, 0.5586], ["Lu", 0.78, 0.1937, 0.9354], ["Lu", 0.5331, 0.2958, 0.9004], ["O", 0.4313, 0.1942, 0.7379], ["O", 0.8399, 0.8122, 0.64], ["O", 0.9352, 0.2688, 0.8327], ["O", 0.3844, 0.3219, 0.9705], ["O", 0.8462, 0.615, 0.7583], ["O", 0.61, 0.6562, 0.7887], ["O", 0.9417, 0.4719, 0.5264], ["O", 0.3981, 0.0778, 0.9137], ["O", 0.1375, 0.6056, 0.503], ["Lu", 0.5542, 0.3023, 0.5457], ["Lu", 0.7635, 0.6503, 0.6469], ["O", 0.8658, 0.7011, 0.5244], ["O", 0.6473, 0.7503, 0.8713], ["O", 0.6334, 0.0645, 0.7259], ["O", 0.4174, 0.6697, 0.6718], ["O", 0.6289, 0.6424, 0.5083], ["Lu", 0.5328, 0.7737, 0.5472], ["O", 0.2995, 0.5617, 0.9401], ["Lu", 0.2526, 0.7806, 0.5788], ["O", 0.1858, 0.9146, 0.9156], ["O", 0.1769, 0.609, 0.5927], ["O", 0.218, 0.6674, 0.8721], ["Lu", 0.7485, 0.4803, 0.7354], ["O", 0.194, 0.1647, 0.869], ["O", 0.435, 0.4288, 0.5177], ["O", 0.4717, 0.7318, 0.947], ["O", 0.3998, 0.8568, 0.8777], ["O", 0.6637, 0.8995, 0.9465], ["Lu", 0.0283, 0.0034, 0.7251], ["Lu", 0.2494, 0.7172, 0.8072], ["O", 0.8614, 0.3554, 0.9652], ["Lu", 0.0087, 0.2824, 0.7684], ["O", 0.5835, 0.5298, 0.7013], ["O", 0.3582, 0.3189, 0.8837], ["O", 0.4179, 0.8467, 0.5961], ["O", 0.4085, 0.6238, 0.8332], ["Lu", 0.0352, 0.998, 0.9307], ["Lu", 0.2792, 0.2065, 0.9311], ["Lu", 0.5536, 0.1125, 0.7899], ["Lu", 0.2445, 0.233, 0.7032], ["O", 0.2029, 0.862, 0.522], ["Lu", 0.5176, 0.5343, 0.6347], ["O", 0.9673, 0.1728, 0.9203], ["O", 0.1924, 0.2658, 0.7685], ["O", 0.6698, 0.2023, 0.5829], ["Lu", 0.5046, 0.8315, 0.6538], ["Lu", 0.7114, 0.8999, 0.7545], ["O", 0.8626, 0.2185, 0.5173], ["O", 0.0917, 0.7019, 0.9458], ["O", 0.8671, 0.5968, 0.5985], ["Lu", 0.5089, 0.6825, 0.7323], ["Lu", 0.7913, 0.8641, 0.8966], ["Lu", 0.3203, 0.5029, 0.8769], ["Lu", 0.5856, 0.6298, 0.9164], ["Lu", 0.0718, 0.3178, 0.8769], ["O", 0.9042, 0.8867, 0.962], ["O", 0.0537, 0.6084, 0.6727], ["O", 0.6835, 0.4011, 0.5092], ["O", 0.5186, 0.4797, 0.8882], ["Lu", 0.9748, 0.1553, 0.6396], ["O", 0.1213, 0.1121, 0.4959], ["O", 0.9835, 0.1825, 0.7116], ["Lu", 0.2776, 0.9945, 0.8643], ["Lu", 0.7595, 0.535, 0.5448], ["O", 0.0273, 0.8181, 0.7287], ["O", 0.2116, 0.6236, 0.7504], ["O", 0.7142, 0.5535, 0.9506], ["Lu", 0.0388, 0.64, 0.8831], ["Lu", 0.0305, 0.7974, 0.6555], ["O", 0.93, 0.9667, 0.5192], ["O", 0.3949, 0.789, 0.771], ["Lu", 0.7551, 0.9825, 0.6528], ["O", 0.6325, 0.7933, 0.7046], ["O", 0.3965, 0.4116, 0.7901], ["Lu", 0.5417, 0.4987, 0.8194], ["O", 0.3654, 0.6804, 0.5362], ["Lu", 0.5079, 0.1213, 0.6801], ["O", 0.6217, 0.3897, 0.7714], ["Lu", 0.0252, 0.638, 0.7451], ["Lu", 0.2926, 0.5085, 0.5491], ["Lu", 0.242, 0.2194, 0.5958], ["O", 0.2081, 0.0459, 0.7205], ["O", 0.5774, 0.9957, 0.6315], ["O", 0.1505, 0.1088, 0.9714], ["O", 0.6071, 0.202, 0.9562], ["O", 0.5772, 0.2932, 0.6729], ["Lu", 0.3194, 0.252, 0.8215], ["O", 0.1477, 0.3395, 0.9411], ["Lu", 0.249, 0.9746, 0.658], ["Lu", 0.7619, 0.0865, 0.5431], ["O", 0.0583, 0.9854, 0.6558], ["Lu", 0.5084, 0.7892, 0.8288], ["O", 0.131, 0.2888, 0.6519], ["O", 0.8154, 0.4727, 0.673], ["O", 0.8524, 0.0218, 0.5984], ["O", 0.215, 0.7917, 0.6492], ["Lu", 0.4866, 0.9281, 0.9317], ["O", 0.375, 0.0748, 0.8108], ["O", 0.8308, 0.3266, 0.7555], ["O", 0.0469, 0.4405, 0.7358], ["O", 0.2024, 0.8964, 0.8077], ["O", 0.8188, 0.8473, 0.8077], ["O", 0.072, 0.1574, 0.5815], ["O", 0.9179, 0.324, 0.6125], ["O", 0.7328, 0.4963, 0.8401], ["O", 0.3629, 0.8863, 0.9815], ["Lu", 0.2502, 0.5983, 0.6597], ["O", 0.7436, 0.1329, 0.7989], ["O", 0.1891, 0.3389, 0.5404], ["O", 0.4074, 0.9447, 0.6936], ["O", 0.5727, 0.9344, 0.7966], ["Lu", 0.4851, 0.3689, 0.7266], ["O", 0.7298, 0.3107, 0.89], ["O", 0.4038, 0.2002, 0.561], ["Lu", 0.332, 0.9608, 0.7596], ["Lu", 0.9957, 0.4327, 0.6673], ["O", 0.4763, 0.9398, 0.5219], ["O", 0.9875, 0.4735, 0.89], ["Lu", 0.7807, 0.6691, 0.8204], ["O", 0.7721, 0.0501, 0.8938], ["O", 0.3379, 0.1496, 0.6514], ["Lu", 0.8636, 0.8483, 0.5681], ["Lu", 0.7363, 0.3119, 0.8191], ["O", 0.6233, 0.1547, 0.4986], ["O", 0.0414, 0.8081, 0.5835], ["Lu", 0.8155, 0.4721, 0.9022], ["Lu", 0.7952, 0.1574, 0.7299], ["O", 0.8637, 0.6847, 0.8833], ["Lu", 0.1007, 0.9948, 0.5493], ["O", 0.3572, 0.4912, 0.6131]]}, "definitions": "The barrier for holes is the channel's valence edge less the insulator's, and that for electrons is the insulator's conduction edge less the channel's. By our own rule, the glass's valence edge passes over one filled level for every 20 anions, which in oxides usually puts it 0.2 to 0.7 eV under the highest, and with nitrogen can put it further. Its conduction edge passes over up to as many empty levels that are spread over fewer than ten atoms.", "run_times": ["r²SCAN and HSE06 on the channel's crystal in our DFT code (8 atoms): 28 s on 16 vCPUs (AMD EPYC).", "melt, quench and vibrations of the glass with PET-MAD, 6 runs (100 atoms): 776 to 1,995 s each on 4 vCPUs (AMD EPYC, Intel Xeon).", "r²SCAN relaxation of the glass in our DFT code, 6 runs (100 atoms): 135 to 831 s each on 16 vCPUs (AMD EPYC).", "levels of the glass in our DFT code, once with HSE06 and twice with dielectric-dependent PBE0, 6 runs (100 atoms): 531 to 915 s each on 16 vCPUs (AMD EPYC, Intel Xeon).", "melt and quench of the insulator on the channel with PET-MAD, 10 runs (240 atoms): 660 to 1,593 s each on 16 vCPUs (AMD EPYC, Intel Xeon).", "r²SCAN relaxation of the stack in our DFT code, 10 runs (240 atoms): 294 to 681 s each on 16 vCPUs (AMD EPYC, Intel Xeon)."]}